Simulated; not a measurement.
{"formula": "Li3As", "space_group": "P6_3/mmc", "property": "Seebeck coefficient against doping and temperature", "of": {"carriers": "electrons"}, "method": {"name": "Boltzmann equation at a constant relaxation time, on HSE06's bands with spin–orbit coupling, as our own script fitted them to its levels and r²SCAN's", "program": "The DFT code and BoltzTraP2 26.3.1", "known_error": "In our tests on 16 doped crystals with gaps under 1 eV in r²SCAN, it missed 66 measured coefficients by 20 μV/K in the median, and nine in ten by under 70."}, "notes": ["BoltzTraP2 interpolated the bands from 102 k-points that symmetry leaves distinct, and misses further points near the edges by about 2 meV.", "Each mass is that of one parabolic band with as many electrons and the same conductivity or Seebeck coefficient.", "The values without an axis are for grains of all orientations side by side.", "While one sign of carrier conducts, the coefficient depends on how the relaxation time changes with energy, and not on its length. The second set of values has scattering in proportion to the density of states, which in doped crystals missed measurements by more, nearly always falling short, and sometimes had the wrong sign.", "The highest power factor is sought among the dopings of 10¹⁷ to 10²¹ per cm³ that give the coefficient the carriers' own sign, and leave the Fermi level within 0.5 eV of the gap.", "Doping only moves the Fermi level in the static crystal's bands, which is crude at 10²¹ per cm³. Phonon drag and polarons are left out, and whether the crystal can be so doped or so heated isn't calculated."], "caution": "Some of these results are doubtful; see the notes after them.", "structure": {"cell": {"a": 4.353, "c": 7.772}, "sites": [["Li", "2b", 0, 0, 0.25], ["Li", "4f", "1/3", "2/3", 0.5848], ["As", "2c", "1/3", "2/3", 0.25]], "relaxed_in": "r²SCAN", "starting_structure": "a measured one from the Crystallography Open Database"}, "values": {"net_doping_per_cm3": [1e+18, 1e+19, 1e+20, 1e+21], "seebeck_coefficient_microvolt_per_K": {"300 K": [-394, -204, -64, null], "600 K": [-485, -290, -118, null], "900 K": [-536, -342, -159, null]}, "seebeck_coefficient_with_scattering_by_density_of_states_microvolt_per_K": {"300 K": [-345, -162, -40, null], "600 K": [-435, -242, -81, null], "900 K": [-486, -292, -115, null]}, "seebeck_coefficient_by_axis_microvolt_per_K": {"a": {"300 K": [-394, -204, -64, null], "600 K": [-485, -290, -118, null], "900 K": [-534, -342, -160, null]}, "c": {"300 K": [-394, -204, -64, null], "600 K": [-485, -289, -118, null], "900 K": [-537, -342, -159, null]}}, "conductivity_over_relaxation_time_1e18_per_ohm_m_s": {"300 K": [0.096, 0.96, 9.1, null], "600 K": [0.093, 0.93, 8.9, null], "900 K": [0.091, 0.9, 8.7, null]}, "conductivity_over_relaxation_time_by_axis_1e18_per_ohm_m_s": {"a": {"300 K": [0.084, 0.83, 7.9, null], "600 K": [0.081, 0.81, 7.8, null], "900 K": [0.079, 0.78, 7.6, null]}, "c": {"300 K": [0.12, 1.2, 11, null], "600 K": [0.12, 1.2, 11, null], "900 K": [0.11, 1.1, 11, null]}}, "undoped_seebeck_coefficient_microvolt_per_K": {"600 K": -461, "900 K": -326}, "undoped_seebeck_coefficient_with_scattering_by_density_of_states_microvolt_per_K": {"600 K": -732, "900 K": -550}, "undoped_seebeck_coefficient_by_axis_microvolt_per_K": {"a": {"600 K": -265, "900 K": -184}, "c": {"600 K": -842, "900 K": -595}}, "undoped_conductivity_over_relaxation_time_1e18_per_ohm_m_s": {"600 K": 0.00013, "900 K": 0.0082}, "undoped_conductivity_over_relaxation_time_by_axis_1e18_per_ohm_m_s": {"a": {"600 K": 0.00013, "900 K": 0.008}, "c": {"600 K": 0.00013, "900 K": 0.0084}}, "undoped_carriers_of_each_sign_per_cm3": {"600 K": 990000000000000.0, "900 K": 6.6e+16}, "fermi_level_above_the_conduction_band_bottom_eV": {"300 K": [-0.05, 0.02, 0.16, null], "600 K": [-0.16, -0.04, 0.15, null], "900 K": [-0.29, -0.11, 0.12, null]}, "conductivity_mass_in_electron_masses": {"300 K": [0.29, 0.29, 0.31, null], "600 K": [0.3, 0.3, 0.32, null], "900 K": [0.31, 0.31, 0.32, null]}, "seebeck_mass_in_electron_masses": {"300 K": [0.46, 0.46, 0.47, null], "600 K": [0.47, 0.47, 0.48, null], "900 K": [0.47, 0.47, 0.48, null]}, "highest_power_factor_over_relaxation_time_1e10_W_per_m_K2_s": {"300 K": 4.5, "600 K": 13, "900 K": 22}, "doping_at_that_power_factor_per_cm3": {"300 K": 3e+19, "600 K": 8e+19, "900 K": 1e+20}, "seebeck_coefficient_at_that_power_factor_microvolt_per_K": {"300 K": -130, "600 K": -132, "900 K": -136}, "gap_of_these_bands_eV": 1.08}, "ground_state": {"method": "r²SCAN", "program": "dft", "energy_above_hull_meV_per_atom": 0, "magnetic_order": "none"}, "notes_on_the_results": {"notes": ["The bands are r²SCAN's, corrected by a fit to HSE06's own levels at 51 k-points. Near the edges the fit misses a point that is left out of it by about 1 meV, on average.", "The bands have a gap of 1.08 eV, against a gap of 0.96 eV in r²SCAN with spin–orbit coupling.", "Within 0.3 eV of their bottom, the conduction bands have minima at K (2 valleys). Valleys with a barrier of under 15 meV between them count as one.", "The undoped values hang on the gap, and the coefficient above all on the assumption that electrons and holes have the same relaxation time. At 600 and 900 K they hold only for a perfect crystal, since a real one's defects can outnumber so few carriers. At 600 K the coefficient can be tens of μV/K off, since the sums count no state over 18 kT from the Fermi level. At 300 K the gap is too wide for the sums to give them.", "A null Seebeck coefficient at one doping is where the Fermi level would lie over 0.5 eV beyond the gap, which wasn't calculated.", "The remaining notes are on the crystal's structure and ground state.", "Learned potentials relaxed some other structures of this formula and put them higher, and DFT didn't calculate them, so one may still be lower.", "At its size, the gap in r²SCAN is typically 20 to 40% too narrow, by our tests, and can be under half the real one."]}, "run_times": {"this_property": ["r²SCAN+SOC single point with band energies, 2 runs (8 atoms, 81 k-points): 7 s (bands at 36 k-points) and 10 s (bands at 80 k-points) on 16 vCPUs (AMD EPYC).", "r²SCAN+SOC single point with band energies, 3 runs (8 atoms, 81 k-points): from 6 s (bands at 3 k-points) to 9 s (bands at 10 k-points) on 4 vCPUs (AMD EPYC), summing to 23 s.", "Gaussian-process model of a hybrid's correction to the bands, 3 runs: 1 s each on 4 vCPUs (AMD EPYC), summing to 3 s.", "HSE06+SOC single point with band energies, 2 runs (8 atoms, 75 k-points, light settings): 56 s (bands at 18 k-points) and 67 s (bands at 23 k-points) on 16 vCPUs (AMD EPYC).", "BoltzTraP2, band interpolation and Boltzmann transport (8 atoms, 6 bands, 102 irreducible k-points): 5 s on 4 vCPUs (AMD EPYC).", "BoltzTraP2, band interpolation and search for valleys (8 atoms, 6 bands, 102 irreducible k-points): 3 s on 4 vCPUs (AMD EPYC).", "Together these used 40 vCPU-minutes."]}}